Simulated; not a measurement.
{"formula": "CsLuTe2", "space_group": "P6_3/mmc", "property": "spin–orbit splittings at the band edges", "method": {"name": "r²SCAN with spin–orbit coupling", "program": "dft", "known_error": "In our tests on 11 semiconductors with no atom heavier than tellurium, r²SCAN's split-off energies were typically 5% under the measured ones (in Carrier and Wei, arXiv:cond-mat/0403409), while its gaps are usually too narrow, and its spin splittings have had only one test against measurement (Sakano et al., arXiv:1205.3005)."}, "notes": ["The bands, and so the gap, were made self-consistent with spin–orbit coupling, with no atom moved.", "The crystal has an inversion, which with time reversal keeps every level twofold, so no band's spins are split.", "The remaining notes are on the crystal's structure and ground state.", "The gap in r²SCAN+rVV10 is typically 20 to 30% too narrow, by our tests.", "With spin–orbit coupling a gap in r²SCAN+rVV10 is usually too narrow, so it needn't be nearer the real one than the gap without."], "values": {"r²SCAN_gap_without_the_coupling_eV": 1.62, "r²SCAN_gap_with_the_coupling_eV": 1.32, "valence_top_at": "Γ", "conduction_bottom_at": "M", "valence_spin_splitting_meV": 0, "valence_spin_splitting_coefficient_α_eV_Å": 0, "conduction_spin_splitting_meV": 0, "conduction_spin_splitting_coefficient_α_eV_Å": 0}, "structure": {"cell": {"a": 4.42, "c": 17.657}, "sites": [["Cs", "2c", "1/3", "2/3", 0.25], ["Lu", "2a", 0, 0, 0], ["Te", "4f", "1/3", "2/3", 0.5942]], "relaxed_in": "r²SCAN+rVV10", "starting_structure": "a calculated one from the Alexandria database"}, "ground_state": {"method": "r²SCAN+rVV10", "program": "dft", "energy_above_hull_meV_per_atom": 0, "magnetic_order": "none"}, "notes_on_the_results": {"notes": ["Without the coupling, neither edge is a threefold level that lies clear of the other bands, so no split-off energy is given."]}, "run_times": {"this_property": ["r²SCAN single point, 2 runs (8 atoms): 12 s (50 k-points) and 17 s (243 k-points) on 4 vCPUs (Intel Xeon).", "r²SCAN single point with band energies, 2 runs (8 atoms, 50 k-points): 12 s (bands at 8 k-points) and 25 s (bands at 47 k-points) on 4 vCPUs (Intel Xeon).", "r²SCAN+SOC single point with band energies (8 atoms, 50 k-points, with a search for the band edges over many further k-points): 13 s on 16 vCPUs (Intel Xeon).", "Together these used 7.9 vCPU-minutes."]}}